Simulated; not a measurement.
{"formula": "KInGe2O6", "space_group": "C2/c", "property": "Bader charges", "method": {"name": "r²SCAN, with Bader's analysis of the density", "program": "our DFT code", "known_error": "In our tests on over 100 crystals, our DFT code's and VASP's mean charges of an element differed by 0.01 e in the median, and by about 0.3 e at most, in perchlorates, where our DFT code's match a calculation with all the electrons."}, "notes": ["A Bader charge is not an oxidation state: in a salt it's usually smaller, and in an alloy it also counts how the atoms share the space.", "Our own script averages the atoms' charges, and gives any maximum of the density on a bond between two like atoms of a non-metal or metalloid to those atoms.", "The remaining notes are on the crystal's structure and ground state.", "The gap in r²SCAN is typically 20 to 30% too narrow, by our tests."], "values": {"mean_charges_e": {"K": 0.85, "In": 2.04, "Ge": 2.49, "O": -1.31}, "mean_basin_volumes_Å3": {"K": 16.9, "In": 11.6, "Ge": 7.8, "O": 15.0}}, "structure": {"cell": {"a": 10.346, "b": 9.529, "c": 5.636, "beta": 105.03}, "sites": [["K", "4e", 0, 0.1886, 0.25], ["In", "4e", 0, 0.6029, 0.25], ["Ge", "8f", 0.2148, 0.0893, 0.7892], ["O", "8f", 0.1103, 0.4284, 0.1302], ["O", "8f", 0.1493, 0.016, 0.0225], ["O", "8f", 0.1515, 0.2551, 0.7145]], "relaxed_in": "r²SCAN", "starting_structure": "a calculated one from the Materials Project"}, "ground_state": {"method": "r²SCAN", "program": "our DFT code", "energy_above_hull_meV_per_atom": 0, "magnetic_order": "none"}, "run_times": {"this_property": ["Our DFT code, r²SCAN single point with Bader charges (20 atoms, 144 k-points): 10 s on 16 vCPUs (AMD EPYC)."]}}